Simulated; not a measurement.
{"formula": "IrO2", "space_group": "P4_2/mnm", "property": "relaxed structure and ground state", "method": {"name": "AM05", "program": "VASP 6.6.1", "in_general": "The crystal is relaxed with density functional theory in VASP, a plane-wave PAW code, using AM05, a GGA functional, with spin. DFT starts from a learned potential's guess (PET-MAD or PET-OMat) where that lies near the starting structure, and from the starting structure too where the guess goes far. A few collinear magnetic orders are tried wherever a moment survives, and the relaxation keeps the starting symmetry unless such an order lowers it. All this is at 0 K, for perfectly ordered crystals, without zero-point energy, spin–orbit coupling, a Hubbard U or long-range dispersion forces. VASP gives the energies, forces and stresses, and our own optimiser moves the atoms and the cell, with the stress corrected for the finite cutoff."}, "structure": {"cell": {"a": 4.474, "c": 3.146}, "sites": [["Ir", "2a", 0, 0, 0], ["O", "4f", 0.3086, 0.3086, 0]], "relaxed_in": "AM05", "starting_structure": "a measured one from the Crystallography Open Database", "before_relaxation": {"space_group": "P4_2/mnm", "cell": {"a": 4.505, "c": 3.159}, "sites": [["Ir", "2a", 0, 0, 0], ["O", "4f", 0.3077, 0.3077, 0]]}}, "values": {"volume_Å3_per_atom": 10.5, "density_g_per_cm3": 11.82, "band_gap_eV": 0.0, "magnetic_order": "none"}, "measured": ["Measured at an unlisted temperature: a = 4.505 Å and c = 3.159 Å (Bolzan et al., Acta Crystallographica B, 1997; COD 2101854). The relaxed volume is 1.8% smaller. In the measured cell, the relaxed fractional coordinates put every atom within 0.01 Å of its measured place."], "notes_on_the_results": {"notes": ["Relaxed IrO₂: space group P4_2/mnm, 6 atoms in the primitive cell, 10.50 Å³ per atom, 11.82 g/cm³", "Neighbours: Ir has 6 O (2 at 1.95 and 4 at 1.99 Å) [IrO₆ octahedron, angles 75 to 105°]. O has 3 Ir (1 at 1.95 and 2 at 1.99 Å). The shortest Ir–Ir distance is 3.15 Å.", "Elemental O couldn't be calculated in AM05, so there is no formation energy.", "Magnetism: no moments. No lower state came from starting with parallel or opposed spins.", "Band gap (AM05): none, so it is a metal. The density of states at the Fermi level, averaged over about 0.1 eV, is 0.46 per eV per atom."]}, "run_times": {"this_calculation": ["VASP, AM05 single point, 9 runs: from 16 s (6 atoms, 72 k-points, spin-polarised, light settings) to 1.9 min (12 atoms, 96 k-points, spin-polarised, light settings) on 16 vCPUs, summing to 6.5 min.", "The learned potential PET-OMat, finite-difference Hessian to precondition DFT's relaxation, 2 runs (6 atoms): 9 to 10 s each on 4 vCPUs (AMD EPYC).", "VASP, AM05 relaxation, 2 runs (6 atoms, 3 steps): 46 s (300 k-points) and 72 s (700 k-points) on 16 vCPUs (AMD EPYC).", "VASP, AM05 single point with band energies (6 atoms, 686 k-points, bands at 181 k-points): 34 s on 16 vCPUs (AMD EPYC).", "Together these used 2.4 vCPU-hours."]}}